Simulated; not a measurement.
{"formula": "RbC4N5", "space_group": "P2_1/c", "property": "electric field gradients and quadrupole couplings", "method": {"name": "r²SCAN", "program": "dft", "known_error": "In our tests on 74 crystals, 83 quadrupole couplings of various elements lay typically 10% from the measured ones, and within 25% four times in five, though small ones can be far off."}, "notes": ["The gradients are for atoms at rest. Vzz is the tensor's principal value of largest size. A coupling is the size of eQVzz/h, for the isotope's tabulated quadrupole moment Q (Stone, IAEA, INDC(NDS)-0833, 2021). A site's number counts its element's sites in the structure's order.", "The remaining notes are on the crystal's structure and ground state.", "The gap in r²SCAN is typically 20 to 30% too narrow, by our tests."], "values": {"sites": {"Rb": {"Vzz_1e21_V_per_m2": 3.55, "asymmetry": 0.39, "isotope": "87Rb", "quadrupole_coupling_size_MHz": 11.4, "highest_NQR_line_MHz": 5.86}, "C1": {"Vzz_1e21_V_per_m2": -3.44, "asymmetry": 0.08}, "C2": {"Vzz_1e21_V_per_m2": 0.62, "asymmetry": 0.79}, "C3": {"Vzz_1e21_V_per_m2": 0.69, "asymmetry": 0.49}, "C4": {"Vzz_1e21_V_per_m2": -3.46, "asymmetry": 0.08}, "N1": {"Vzz_1e21_V_per_m2": -8.67, "asymmetry": 0.35, "Vzz_axis": "at 61° to its shortest bond (to N)", "isotope": "14N", "quadrupole_coupling_size_MHz": 4.29, "highest_NQR_line_MHz": 3.59}, "N2": {"Vzz_1e21_V_per_m2": -8.96, "asymmetry": 0.54, "Vzz_axis": "at 56° to its shortest bond (to N)", "isotope": "14N", "quadrupole_coupling_size_MHz": 4.43, "highest_NQR_line_MHz": 3.91}, "N3": {"Vzz_1e21_V_per_m2": -7.83, "asymmetry": 0.23, "Vzz_axis": "along b (towards a neighbouring C)", "isotope": "14N", "quadrupole_coupling_size_MHz": 3.87, "highest_NQR_line_MHz": 3.12}, "N4": {"Vzz_1e21_V_per_m2": -8.94, "asymmetry": 0.29, "Vzz_axis": "at 61° to its shortest bond (to N)", "isotope": "14N", "quadrupole_coupling_size_MHz": 4.42, "highest_NQR_line_MHz": 3.63}, "N5": {"Vzz_1e21_V_per_m2": -7.71, "asymmetry": 0.25, "Vzz_axis": "towards a neighbouring C", "isotope": "14N", "quadrupole_coupling_size_MHz": 3.81, "highest_NQR_line_MHz": 3.1}}}, "structure": {"cell": {"a": 9.424, "b": 10.64, "c": 7.069, "beta": 102.88}, "sites": [["Rb", "4e", 0.1806, 0.1486, 0.4316], ["C", "4e", 0.1922, 0.5445, 0.4852], ["C", "4e", 0.1938, 0.6764, 0.4755], ["C", "4e", 0.3075, 0.7396, 0.0478], ["C", "4e", 0.4516, 0.7367, 0.6467], ["N", "4e", 0.0765, 0.7458, 0.3923], ["N", "4e", 0.1169, 0.6346, 0.9139], ["N", "4e", 0.192, 0.064, 0.9955], ["N", "4e", 0.2548, 0.6224, 0.0066], ["N", "4e", 0.4297, 0.2182, 0.7711]], "relaxed_in": "r²SCAN", "starting_structure": "a measured one from the Crystallography Open Database"}, "ground_state": {"method": "r²SCAN", "program": "dft", "energy_above_hull_meV_per_atom": 294, "magnetic_order": "none"}, "notes_on_the_results": {"notes": ["By Löwdin's projections, N1's p orbital along the axis of Vzz holds 1.54 electrons, and the two across it 1.11 each on average; N2's p orbital along the axis of Vzz holds 1.49 electrons, and the two across it 1.07 each on average; N4's p orbital along the axis of Vzz holds 1.55 electrons, and the two across it 1.10 each on average. These counts move charge from anions to cations, so they compare only between sites with like neighbours, and to about 0.03 electron. In our tests such counts followed large changes of a gradient, but not always those of about 10%."]}, "run_times": {"this_property": ["r²SCAN single point with electric field gradients (40 atoms, 60 k-points): 18 s on 16 vCPUs (AMD EPYC).", "r²SCAN single point (40 atoms, 60 k-points): 32 s on 16 vCPUs (AMD EPYC).", "Together these used 13 vCPU-minutes."]}}